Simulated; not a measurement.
{"formula": "K3NaCu2P2", "space_group": "Pm", "property": "orbital make-up of the electronic states", "method": {"name": "r²SCAN, with Löwdin's projections of the states", "program": "our DFT code", "known_error": "In our tests on 61 crystals, our DFT code and VASP agreed within 0.05 eV on a centre and 1 point on a share nine times in ten, but another choice of orbitals often changes a share by 10 to 60% of itself, and typically moves a centre by 0.1 eV, or by 0.3 for an early metal's d and 0.7 for a metal's p."}, "notes": ["Our DFT code projects the states on free atoms' orbitals, made orthogonal by Löwdin's method, and our own script averages over energy, so counts and shares are approximate.", "A shell's centre is the mean energy of the middle 80% of its filled states, over all its element's atoms, and its marks are the means around their 10% and 90% points. Its count includes its share of the bonds, so a formally empty shell has one too.", "Energies are from the valence-band top, and states are counted down to −12 eV, or −17 for K 3p and P 3p. A shell may have gaps between its marks, so its centre is a mean and needn't be a level. Weight in a distant band can pull a mark far out, and the centre too.", "The shares of the highest filled and the lowest empty state are means over any states that are degenerate with them. Those within 0.3 eV can differ, since a flatter band nearby can outweigh that state.", "The remaining notes are on the crystal's structure and ground state.", "The gap in r²SCAN is typically 20 to 30% too narrow, by our tests."], "caution": "Some of these results are doubtful; see the notes after them.", "structure": {"cell": {"a": 5.987, "b": 5.509, "c": 6.172, "beta": 104.57}, "sites": [["K", "1a", 0, 0, 0], ["K", "1a", 0.3521, 0, 0.6761], ["K", "1b", 0.0824, 0.5, 0.3745], ["Na", "1b", 0.7089, 0.5, 0.6783], ["Cu", "2c", 0.5503, 0.2462, 0.2019], ["P", "1a", 0.78, 0, 0.4471], ["P", "1b", 0.3443, 0.5, 0.9498]], "relaxed_in": "r²SCAN", "starting_structure": "a calculated one from the Open Quantum Materials Database"}, "values": {"filled_shells": {"K 3p": {"electrons_per_atom": 6.0, "centre_eV": -14.81, "lower_mark_eV": -15.1, "upper_mark_eV": -14.5}, "Cu 3d": {"electrons_per_atom": 9.8, "centre_eV": -2.23, "lower_mark_eV": -3.2, "upper_mark_eV": -1.2}, "P 3p": {"electrons_per_atom": 4.6, "centre_eV": -1.78, "lower_mark_eV": -3.7, "upper_mark_eV": -0.3}}, "shares_within_0.3_eV_of_the_valence_band_top_percent": {"P 3p": 60, "Cu 3d": 28, "the rest": 12}, "shares_within_0.3_eV_of_the_conduction_band_bottom_percent": {"P 3p": 8, "Cu 3d": 2, "the rest": 90}, "shares_of_the_highest_filled_state_percent": {"P 3p": 70, "Cu 3d": 22, "the rest": 8}, "shares_of_the_lowest_empty_state_percent": {"P 3p": 7, "Cu 3d": 2, "the rest": 91}}, "ground_state": {"method": "r²SCAN", "program": "our DFT code", "energy_above_hull_meV_per_atom": 18, "magnetic_order": "none"}, "notes_on_the_results": {"notes": ["The highest energy at which K 3p holds most of the states is −14.44 eV, and the next band begins 4.30 eV above that.", "The rest of the states lies in shells that aren't named, such as most elements' outer s, or in no orbital, as between the atoms. At the conduction-band bottom it is so large that the named shells are a poor description. Most metals' empty p shells aren't projected on, so their neighbours' counts and shares take in part of that weight."]}, "run_times": {"this_property": ["Our DFT code, r²SCAN single point with density of states (8 atoms, 5×5×5 k-mesh, 10×10×10 k-mesh for the density of states): 35 s on 16 vCPUs (Intel Xeon)."]}}